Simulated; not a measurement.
{"material": "amorphous Zr₀.₈Y₀.₂O₁.₉ on Si", "family": "amorphous insulators on silicon, germanium and other cubic channels", "design": {"channel": "Si", "host": "Zr", "guest": "Y", "share": 0.2, "nitrogen": 0}, "what": "one cell of amorphous Zr₀.₈Y₀.₂O₁.₉", "formula": "Y6Zr24O57", "method": "Quenched from the melt with the learned potential PET-MAD, which also gave the vibrations, and relaxed with its cell in r²SCAN (our DFT code). The gap with vibrations is from one snapshot, so its difference from the gap at rest is noisy. A gap is at Γ. It passes over one filled level for every 20 anions, and up to as many empty ones that are spread over fewer than ten atoms. The optical permittivity is from r²SCAN in VASP.", "check_against_measurements": {"summary": "This method failed its check, against internal photoemission from one group on 12 channels and photoemission from seven groups on silicon. Between channels, a change in the insulator's conduction edge over the channel's valence edge was 0.68 eV off (root mean square), where 0.5 was allowed and predicting no change gives 0.70. A change of insulator was 0.69 eV off for electrons, against 0.64, and 0.87 for holes, against 0.92. Without silica, both were about twice as far off as predicting no change. Against internal photoemission, the conduction edges of insulators other than silica lay 0.5 eV too low on silicon, on average, and 0.5 eV too high on germanium. Barriers for holes were 0.7 eV too high on average, and Al₂O₃'s and HfO₂'s on silicon 0.9 to 2.3 eV too high. Nine of the alloy channels weren't compared, SiGe among them. The channel's gap, which the barrier for electrons subtracts, is unchecked, as are the density, the permittivity and the bonds.", "properties": {}}, "caveats": ["By our own rule, a cell is partly crystallised if its cations' strongest Bragg peak is over half a perfect crystal's. Glassy ones have 0.15 to 0.4 of it, and some lie between.", "The hybrid's gaps of these glasses can miss those of real films by about 2 eV either way. Silica's is 9.9 eV against a measured 8.9 (Afanas'ev and Stesmans, 2000)."], "quench_ps": 14.4, "partly_crystallised": false, "density_g_cm3": 5.441, "optical_permittivity_zz": 4.531, "gap_ev": {"r2scan": 4.178, "hse06": 5.247, "dielectric_dependent_pbe0": 5.737, "dielectric_dependent_pbe0_with_vibrations": 5.457}, "cations": {"Y": {"anions_around": 6.833, "median_bond_angstrom": 2.287}, "Zr": {"anions_around": 6.625, "median_bond_angstrom": 2.136}}, "largest_force_left_ev_angstrom": 0.039, "structure_from_learned_potential": {"lattice_angstrom": [[10.453, 0.0, 0.0], [0.0, 10.453, 0.0], [0.0, 0.0, 10.453]], "sites_fractional": [["Zr", 0.3005, 0.8473, 0.5138], ["O", 0.9206, 0.0815, 0.3473], ["Zr", 0.6928, 0.0398, 0.0302], ["Zr", 0.5699, 0.2865, 0.2236], ["O", 0.5032, 0.4159, 0.8819], ["Y", 0.3761, 0.0384, 0.2804], ["Zr", 0.7609, 0.1535, 0.4308], ["O", 0.0906, 0.2673, 0.0764], ["O", 0.0287, 0.7811, 0.209], ["Y", 0.4659, 0.5752, 0.3536], ["Zr", 0.9696, 0.1903, 0.9466], ["O", 0.5992, 0.8606, 0.0009], ["Zr", 0.2476, 0.6386, 0.8237], ["O", 0.7515, 0.2449, 0.2589], ["O", 0.3625, 0.2054, 0.705], ["O", 0.594, 0.2125, 0.0291], ["O", 0.6795, 0.6447, 0.1146], ["O", 0.2573, 0.5672, 0.0069], ["O", 0.4913, 0.8658, 0.3804], ["Zr", 0.5005, 0.2139, 0.8479], ["O", 0.0278, 0.6495, 0.7894], ["Y", 0.4286, 0.2526, 0.5197], ["O", 0.6922, 0.8323, 0.7209], ["O", 0.7103, 0.9887, 0.5335], ["O", 0.8333, 0.7112, 0.5272], ["Zr", 0.6091, 0.4844, 0.7268], ["Zr", 0.5308, 0.5772, 0.01], ["O", 0.1881, 0.8236, 0.9037], ["O", 0.0234, 0.5406, 0.5279], ["O", 0.2663, 0.4704, 0.7451], ["O", 0.4631, 0.8373, 0.6265], ["Zr", 0.1597, 0.4455, 0.4328], ["O", 0.6304, 0.0575, 0.8289], ["O", 0.83, 0.3333, 0.4833], ["Zr", 0.5278, 0.863, 0.8187], ["Zr", 0.0192, 0.7309, 0.5959], ["O", 0.8068, 0.4668, 0.6902], ["Zr", 0.5901, 0.8216, 0.2041], ["O", 0.1138, 0.123, 0.833], ["O", 0.0213, 0.3694, 0.8183], ["O", 0.3776, 0.2414, 0.2494], ["O", 0.3475, 0.4372, 0.47], ["O", 0.8795, 0.5244, 0.293], ["O", 0.694, 0.5685, 0.881], ["O", 0.4787, 0.4476, 0.1491], ["Zr", 0.6362, 0.8063, 0.5275], ["Y", 0.2703, 0.3706, 0.1127], ["O", 0.5763, 0.0196, 0.1884], ["Zr", 0.9913, 0.8295, 0.8979], ["O", 0.1882, 0.5096, 0.2543], ["O", 0.3976, 0.0012, 0.8479], ["O", 0.4454, 0.6936, 0.1629], ["O", 0.0993, 0.894, 0.5048], ["O", 0.3203, 0.226, 0.9484], ["O", 0.2867, 0.7162, 0.3788], ["O", 0.7929, 0.8747, 0.1895], ["Zr", 0.2113, 0.2917, 0.7773], ["O", 0.1481, 0.031, 0.2823], ["O", 0.2211, 0.7255, 0.6424], ["Y", 0.2306, 0.7153, 0.1675], ["O", 0.5845, 0.3013, 0.6727], ["O", 0.8404, 0.1969, 0.7929], ["O", 0.5672, 0.1676, 0.3977], ["Zr", 0.8857, 0.5171, 0.8816], ["O", 0.8727, 0.3891, 0.0178], ["O", 0.3122, 0.9282, 0.1148], ["O", 0.2978, 0.059, 0.4826], ["O", 0.9187, 0.675, 0.0018], ["Zr", 0.8534, 0.684, 0.1857], ["Zr", 0.981, 0.9723, 0.1996], ["O", 0.6685, 0.6978, 0.3511], ["O", 0.955, 0.878, 0.7148], ["Zr", 0.9293, 0.3039, 0.652], ["Zr", 0.7726, 0.5284, 0.459], ["Zr", 0.247, 0.0165, 0.9597], ["O", 0.5942, 0.597, 0.5671], ["Y", 0.9349, 0.3252, 0.215], ["O", 0.6154, 0.4316, 0.3687], ["O", 0.9164, 0.1184, 0.5806], ["O", 0.8657, 0.1199, 0.0963], ["O", 0.123, 0.2725, 0.5954], ["Zr", 0.0954, 0.0972, 0.4592], ["O", 0.446, 0.6816, 0.8541], ["O", 0.0549, 0.9864, 0.0219], ["O", 0.8414, 0.9594, 0.9098], ["Zr", 0.8021, 0.0062, 0.7181], ["O", 0.0906, 0.2832, 0.3585]]}, "structure_after_r2scan": {"lattice_angstrom": [[10.102, -0.047, -0.197], [-0.047, 9.848, 0.029], [-0.197, 0.029, 11.155]], "sites_fractional": [["Zr", 0.2848, 0.845, 0.5194], ["O", 0.9002, 0.0469, 0.3567], ["Zr", 0.7023, 0.0171, 0.0304], ["Zr", 0.571, 0.2719, 0.2055], ["O", 0.5385, 0.4238, 0.8892], ["Y", 0.3758, 0.039, 0.3047], ["Zr", 0.7515, 0.1568, 0.4275], ["O", 0.1143, 0.2281, 0.0692], ["O", 0.0329, 0.7695, 0.2339], ["Y", 0.4443, 0.5919, 0.3712], ["Zr", 0.9619, 0.1918, 0.9386], ["O", 0.5833, 0.8325, 0.0008], ["Zr", 0.2594, 0.6203, 0.8041], ["O", 0.7593, 0.2573, 0.2657], ["O", 0.3739, 0.1688, 0.7135], ["O", 0.6197, 0.2018, 0.0284], ["O", 0.6812, 0.6289, 0.1326], ["O", 0.2941, 0.5696, 0.9848], ["O", 0.4504, 0.8433, 0.4029], ["Zr", 0.5112, 0.2227, 0.8528], ["O", 0.0373, 0.6564, 0.7873], ["Y", 0.4246, 0.2613, 0.5424], ["O", 0.679, 0.8305, 0.7226], ["O", 0.6778, 0.0099, 0.5465], ["O", 0.8147, 0.717, 0.5335], ["Zr", 0.6132, 0.5174, 0.7364], ["Zr", 0.537, 0.5856, 0.0049], ["O", 0.23, 0.8131, 0.9004], ["O", 0.0071, 0.524, 0.5377], ["O", 0.2942, 0.4451, 0.7264], ["O", 0.4421, 0.8666, 0.6401], ["Zr", 0.1358, 0.4888, 0.3956], ["O", 0.6362, 0.0515, 0.8326], ["O", 0.7839, 0.3457, 0.5045], ["Zr", 0.5068, 0.8772, 0.8176], ["Zr", 0.0031, 0.7285, 0.6044], ["O", 0.8137, 0.4859, 0.7123], ["Zr", 0.5844, 0.8096, 0.202], ["O", 0.1174, 0.0894, 0.8624], ["O", 0.0387, 0.3684, 0.8197], ["O", 0.3721, 0.1927, 0.1653], ["O", 0.3172, 0.4101, 0.4262], ["O", 0.89, 0.5257, 0.2945], ["O", 0.7165, 0.5964, 0.8949], ["O", 0.49, 0.4294, 0.1202], ["Zr", 0.6179, 0.8108, 0.5397], ["Y", 0.2754, 0.3835, 0.0938], ["O", 0.5978, 0.0159, 0.2014], ["Zr", 0.0369, 0.8584, 0.8846], ["O", 0.1397, 0.4956, 0.2107], ["O", 0.414, 0.0263, 0.9116], ["O", 0.4289, 0.6761, 0.1808], ["O", 0.0832, 0.8904, 0.509], ["O", 0.3253, 0.2615, 0.932], ["O", 0.2397, 0.6733, 0.4116], ["O", 0.7995, 0.8617, 0.1546], ["Zr", 0.2139, 0.2623, 0.7711], ["O", 0.1465, 0.0486, 0.2911], ["O", 0.2152, 0.7218, 0.6474], ["Y", 0.2187, 0.7343, 0.1135], ["O", 0.5753, 0.3236, 0.6856], ["O", 0.8451, 0.2104, 0.7779], ["O", 0.5391, 0.1821, 0.3859], ["Zr", 0.9027, 0.5286, 0.8794], ["O", 0.8983, 0.3942, 0.0163], ["O", 0.3383, 0.9201, 0.1419], ["O", 0.2891, 0.0654, 0.4884], ["O", 0.9757, 0.6862, 0.0006], ["Zr", 0.8771, 0.6668, 0.1558], ["Zr", 0.9845, 0.9666, 0.2086], ["O", 0.6555, 0.7197, 0.3582], ["O", 0.9555, 0.8915, 0.714], ["Zr", 0.9297, 0.3285, 0.6392], ["Zr", 0.7592, 0.5375, 0.4284], ["Zr", 0.2676, 0.0653, 0.0232], ["O", 0.5667, 0.6003, 0.5634], ["Y", 0.9536, 0.3167, 0.2006], ["O", 0.6015, 0.4488, 0.3468], ["O", 0.8998, 0.1296, 0.5708], ["O", 0.8802, 0.1193, 0.1002], ["O", 0.1186, 0.2451, 0.6079], ["Zr", 0.0804, 0.1033, 0.4627], ["O", 0.4657, 0.6665, 0.8206], ["O", 0.0945, 0.9378, 0.0549], ["O", 0.8673, 0.9886, 0.9087], ["Zr", 0.7959, 0.016, 0.7141], ["O", 0.0503, 0.2944, 0.3809]]}, "run_times": ["r²SCAN and HSE06 on the channel's crystal in our DFT code (8 atoms): 26 s on 16 vCPUs (Intel Xeon).", "melt, quench and vibrations of the glass with PET-MAD, 6 runs (87 atoms): 726 to 2,023 s each on 4 vCPUs (AMD EPYC, Intel Xeon).", "r²SCAN relaxation of the glass in our DFT code, 6 runs (87 atoms): 100 to 357 s each on 16 vCPUs (AMD EPYC, Intel Xeon).", "levels of the glass in our DFT code, once with HSE06 and twice with dielectric-dependent PBE0, 6 runs (87 atoms): 132 to 382 s each on 16 vCPUs (AMD EPYC).", "melt and quench of the insulator on the channel with PET-MAD, 10 runs (220 atoms): 819 to 1,612 s each on 16 vCPUs (AMD EPYC, Intel Xeon).", "r²SCAN relaxation of the stack in our DFT code, 10 runs (220 atoms): 90 to 190 s each on 16 vCPUs (AMD EPYC, Intel Xeon)."]}